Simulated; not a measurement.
{"formula": "AgBr", "space_group": "Fm-3m", "property": "the electronic and static permittivities, Born charges and optical vibrations at Γ", "method": {"name": "the dielectric response, starting from the crystal as relaxed in r²SCAN+D4", "program": "our DFT code", "run_in": "r²SCAN+D4", "as_run": ["Our DFT code calculated the response to a field by perturbation theory in r²SCAN, and the vibrations at Γ from displacements in r²SCAN+D4, for the relaxed crystal."], "by_quantity": ["birefringence: r²SCAN, of the electrons alone, at long wavelengths; in size", "electronic permittivity: r²SCAN", "refractive index: r²SCAN, of the electrons alone, at long wavelengths"], "in_general": "Perturbation theory gives the electronic permittivity and, except in most magnets, the Born charges. Where it can't take the ground state's functional, another stands in. Harmonic vibrations give the ions' part. Against measurements, r²SCAN's electronic permittivity was typically 5% off (HSE06's 2%), at worst 31% high or 66% low, and the top frequency 3%. Across 120 crystals, r²SCAN's static permittivity was typically 4% off below 20, and 21% above. Our DFT code gives the electrons' response and force constants. A repeat uses VASP. Our own scripts take slopes where runs give only forces or Berry phases, impose symmetry and sum rules, find the modes, and apply Gonze and Lee's formulas."}, "notes": ["Our DFT code calculated the response to a field by perturbation theory in r²SCAN, and the vibrations at Γ from displacements in r²SCAN+D4, for the relaxed crystal."], "structure": {"cell": {"a": 5.753}, "sites": [["Ag", "4a", 0, 0, 0], ["Br", "4b", 0.5, 0.5, 0.5]], "relaxed_in": "r²SCAN+D4", "starting_structure": "a measured one from the Crystallography Open Database"}, "values": {"electronic_permittivity": "5.29 (in r²SCAN)", "static_permittivity": 11.6, "refractive_index": "2.299 (in r²SCAN)", "birefringence": "0 (in r²SCAN)", "lowest_optical_vibration_at_Γ_in_cm⁻¹": 88, "highest_vibration_at_Γ_without_the_longitudinal_shift_in_cm⁻¹": 88, "highest_vibration_at_Γ_with_the_longitudinal_shift_in_cm⁻¹": 131}, "notes_on_the_results": {"notes": ["Electronic permittivity ε∞, with the ions held: 5.29. Well below the gap and above the vibrations, the mean gives a refractive index of 2.299.", "Born charges in e, as means over directions: Ag +1.48, Br −1.48.", "Static permittivity, with the ions free and the cell held: 11.6. The ions' part comes from the vibration at 88 cm⁻¹, whose kinetic energy is 57% Br and 43% Ag.", "Optical vibrations at Γ, without the longitudinal shift, in cm⁻¹: 88* (×3). Those marked * are infrared-active. With the field that a long polar wave brings, the highest frequency in any direction is 131 cm⁻¹."]}, "run_times": {"this_calculation": ["Our DFT code, r²SCAN+D4 finite-difference Γ-point phonons with their ground state (2 atoms, 6×6×6 k-mesh): 3 s on 4 vCPUs (Intel Xeon).", "Our DFT code, r²SCAN DFPT permittivity and Born charges with their ground state (2 atoms, 6×6×6 k-mesh, 6×6×6 k-mesh for the field's response in a reduced basis): 15 s on 4 vCPUs (Intel Xeon).", "Together these used 72 vCPU-seconds."]}}